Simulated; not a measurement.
{"material": "amorphous Ge₃₀Ga₁₅Se₅₅", "nominal_atomic_percent": {"Ga": 15.0, "Ge": 30.0, "Se": 55.0}, "how_its_cells_were_made": "A learned potential (a NEP) cooled 6 melts of about 100 atoms (starting temperature 1200 K) at 0.7 K/ps, under 0.3 GPa, and another, PET-MAD, annealed them. VASP, in r²SCAN+rVV10 without spin, then relaxed each glass's atoms and volume at 0 K. The melts were cooled under a load, which was chosen to bring six trial glasses near their measured densities. So fast a quench leaves more disorder than a real glass has, and the composition may really crystallise or unmix.", "cells": 6, "density": {"method": "The volume that VASP's r²SCAN+rVV10 gave after the learned potential's quench.", "known_error": "It was about 4% under the measured density in 32 chalcogenide glasses and films.", "g_per_cm3": 4.67}, "thermal_conductivity": {"method": "Calculated by the harmonic theory of Allen and Feldman, in r²SCAN+rVV10 without spin, by our plane-wave PAW DFT code. That relaxed each cell's atoms again at its volume, to 0.003 eV/Å, and found its force constants by perturbation theory, at 420 eV and Γ. They were interpolated to 4×4×4 wavevectors, with the long-ranged forces of the Born charges. A mode's diffusivity sums its couplings to the others by the heat flux, and we gave that sum's delta function a Gaussian's standard deviation of 0.41 to 0.47 meV, which is four spacings of the lower half of the modes. The modes have Bose–Einstein statistics, and the structure is frozen at every temperature. Anharmonicity, the long free paths of sound waves, any electrons' heat and a film's interfaces are left out.", "known_error": "It usually reads low, and it failed its check on changes. For about 35 chalcogenide glasses and films at room temperature, it gave a median of about 0.75 of the measured value, and 0.6 to 1.15 for eight in ten. Most bulk selenides read about 0.7, as did Ge₂Sb₂Te₅, the best-measured film, while one laboratory's films and two Te-rich glasses mostly read high. It followed the changes among bulk Ge–Ga–Se glasses, but among like tellurides it did worse than assuming none. Other temperatures are unchecked, and many such glasses soften or crystallise below 600 K.", "numerical_tests": "In tests on about ten chalcogenide cells, another k-point moved the value at 300 K by up to 4%, and the recommended 500 eV by about 1% at most. Leaving out the Born charges' forces lowered it by 2 to 6%. VASP's force constants, with our own sum, gave 7% more in one cell. Twice the atoms moved GeSe₂'s by −1 ± 3%.", "at_300_k_w_per_m_k": 0.201, "its_standard_error_over_the_cells": 0.003, "by_cell_at_300_k_w_per_m_k": {"1": 0.193, "2": 0.204, "3": 0.211, "4": 0.192, "5": 0.203, "6": 0.202}, "thermal_diffusivity_at_300_k_mm2_per_s": 0.137, "by_temperature_w_per_m_k": {"100 K": 0.174, "150 K": 0.189, "200 K": 0.196, "250 K": 0.199, "300 K": 0.201, "400 K": 0.203, "500 K": 0.204, "600 K": 0.204}}, "minimum_thermal_conductivity": {"method": "Cahill and Pohl's formula, for comparison, with the speeds of sound from Voigt's averages of VASP's r²SCAN+rVV10 elastic constants. For those a learned potential proposed how the ions follow a strain.", "known_error": "It reads high. For about 35 chalcogenides, the value at 300 K was a median 1.3 times the measured one, and 1.1 to 2.1 for eight in ten. Such cells' Young's moduli average about 14% under the measured ones, so the speeds are probably a little low.", "longitudinal_and_transverse_speeds_km_per_s": [2.78, 1.55], "at_300_k_w_per_m_k": 0.36, "at_high_temperature_w_per_m_k": 0.36}, "thermodynamics": {"method": "Our harmonic sums over the same r²SCAN+rVV10 modes of our DFT code, at constant volume.", "known_error": "They weren't checked against measurements. They leave out anharmonicity, expansion, the glass transition and the configurational entropy.", "heat_capacity_j_per_g_k": {"100 K": 0.227, "150 K": 0.273, "200 K": 0.295, "250 K": 0.306, "300 K": 0.313, "400 K": 0.32, "500 K": 0.323, "600 K": 0.325}, "vibrational_entropy_at_300_k_j_per_k_and_mole_of_atoms": 39.3, "zero_point_energy_mev_per_atom": 27.1}, "vibrations": {"method": "Our sums over the same harmonic r²SCAN+rVV10 modes and Allen–Feldman diffusivities of our DFT code, with the cells pooled. A participation ratio is 1 where all atoms share a mode's energy equally.", "known_error": "They weren't checked against measurements. In four cells of various glasses, VASP's wavenumbers agreed within about 5 cm⁻¹ (root mean square). So small a cell describes the lowest band poorly, and overstates a localised mode's participation ratio.", "columns": ["per cent of the modes", "their mean diffusivity in mm²/s", "per cent of the conductivity at 300 K", "their mean participation ratio at Γ", "per cent of the infrared intensity at Γ, by the Born charges of every cell"], "by_wavenumber_per_cm": {"0 to 20": [1.2, 0.706, 6.4, 0.27, 0.2], "20 to 40": [5.8, 0.375, 16.7, 0.46, 0.8], "40 to 60": [8.9, 0.267, 18.2, 0.48, 1.7], "60 to 80": [11.2, 0.204, 17.3, 0.5, 3.4], "80 to 100": [10.9, 0.164, 13.5, 0.49, 3.9], "100 to 120": [8.2, 0.125, 7.7, 0.45, 4.1], "120 to 140": [5.1, 0.077, 2.9, 0.31, 4.9], "140 to 160": [4.7, 0.053, 1.8, 0.19, 7.9], "160 to 180": [6.7, 0.059, 2.9, 0.25, 10.2], "180 to 200": [7.8, 0.056, 3.1, 0.27, 11.1], "200 to 220": [6.6, 0.052, 2.4, 0.25, 13.5], "220 to 240": [6.6, 0.059, 2.7, 0.22, 14.4], "240 to 260": [6.0, 0.054, 2.2, 0.2, 9.6], "260 to 280": [5.1, 0.04, 1.4, 0.15, 7.4], "280 to 300": [3.9, 0.023, 0.6, 0.09, 5.0], "300 to 320": [1.1, 0.008, 0.1, 0.04, 1.6], "320 to 340": [0.1, 0.003, 0.0, 0.03, 0.2]}}, "dielectric_response": {"method": "Perturbation theory in r²SCAN+rVV10 by our DFT code, on one shifted k-point, with the ions' part from the harmonic modes at Γ. One soft mode can dominate that part in a cell, so these are medians over every cell.", "known_error": "These weren't checked against measurements, and defect levels in a quenched cell's gap can inflate them. In 99 chalcogenide cells the electronic constant was a median 6% above that of a method in VASP, and the static one 9%. In cells 2, 3, 4, 5 and 6, the program warned that the k-points may be too few for this response.", "electronic_dielectric_constant": 8.86, "static_dielectric_constant": 17.1, "mean_born_charges_e": {"Ga": 2.51, "Ge": 2.14, "Se": -1.84}}, "run_times": ["r²SCAN+rVV10 relaxation, perturbation theory with a field and Allen–Feldman sums in our DFT code, 6 runs (96 to 104 atoms): 2,586 to 3,850 s each on 16 vCPUs (AMD EPYC)."]}